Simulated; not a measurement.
{"what": "The least recoil energy that knocks HfCl off a surface, as in sputtering and in the ion step of plasma atomic layer etching", "surface": "bare monoclinic HfO₂(-111), then modified (added HCl: 9 in the cell, or 6.9 per nm²)", "kick": "It's given to the group HfCl, led by its Hf, along the outward normal. All its atoms get the same velocity, whereas a real collision usually hits one. Of a recoil of the Hf alone, only 83% would be the motion of the group as a whole, so its threshold could be quite different.", "series": "Other records change the material, its ending, the modifier, its coverage, the kicked atoms or the angle.", "method": "Born–Oppenheimer molecular dynamics in plane-wave PAW DFT, with r²SCAN in VASP, a cutoff of 400 eV and no dipole correction. It has Γ alone, Gaussian smearing of 0.08 eV, whose free energy it follows, and the PAW files Cl, H, Hf_pv and O.", "search": "The kicked atoms are given one common velocity, and the rest start still, at 0 K. Velocity Verlet moves them on VASP's forces, with no thermostat and a time step that keeps each move under about 0.1 Å. As bonds stretch, the electrons are solved again from spin-polarised starts, and a lower state is taken. A trial near the threshold then goes back to about where that state became the lower. The energy that it still gains is added to the outward motion of the kicked atoms and their ligands. A trial ends once the leading atom has turned back, or has come clear, with whatever it carries, by 2.5 Å more than the covalent radii's sum and at least 4 Å, or by 0.8 Å less once it's over the whole slab and pulled by under 0.2 eV/Å. One that does neither in 1.6 ps or 700 steps (or in twice that, if it was then still rising), or that nears the slab's next image, counts as not leaving. One that is clear counts as leaving if it has energy to spare. That is its kinetic energy along the normal, less the binding that remains and the numerical drift of the total energy, of which a hot molecule, or one with atoms that weren't kicked, is charged only its rise's share. The binding comes from the slab and the fragment calculated apart, each neutral and as it stands. Kicks are tried until one that takes it off and one that doesn't lie within 6%. That assumes that a stronger kick never does less, which can fail where the atom runs into others or can take them with it.", "limits": "This is one site and one direction, and counts only the first flight. What leaves is taken to be neutral, and the electrons stay in their lowest state that was found. Their total spin is free to change, which a real flight may be too quick for, and would then cost more. There are no vibrations, which would spread the threshold, and no spin–orbit coupling, which would lower it for a heavy open-shell atom. It isn't the ion energy at which sputtering begins, since an ion passes on only part of its energy, and that has to be turned outwards.", "check_against_measurements": "Three thresholds in r²SCAN were checked against electron-beam damage. A threshold's largest part is the energy to free an atom, which was checked by 24 elements' cohesive energies, without zero-point or spin–orbit terms. In r²SCAN those are a mean of 0.36 eV (6%) off, and the differences between elements 0.51 eV (25%), of which 94% have the right sign. The three thresholds meet the marks that were set beforehand, and those differences miss theirs, of 20%. Neither check has a surface of this sort, so it's unchecked.", "slab": "Hf₃₆Cl₉H₉O₇₂, over 131 Å². The slab was cut from the bulk crystal, with 3 trilayers, of which the lowest is held. Its back is bare and relaxed. The modified layer is the lowest, in r²SCAN+rVV10 in our DFT code, of those that learned potentials proposed after 23,593 trial structures. A plasma leaves a layer that is less ordered, and often thicker. Its lattice is r²SCAN+rVV10's, from our DFT code. Its free atoms were relaxed in r²SCAN in VASP, to a largest force of 0.04 eV/Å.", "threshold_in_r²SCAN": {"no_threshold": "The search was stopped unfinished, for want of computing time. A kick of 16.21 eV took the Hf off, as HfCl₃(OH). The threshold may be much lower."}, "the_kicked_atoms": {"about": "In r²SCAN, before the kick. Bonds are judged by distance, up to 1.25 times the covalent radii's sum, but none is counted between a compound's cations, and only one for an H on a non-metal. Bader's charges scatter by about 0.1 e between like atoms.", "kicked_mass_Da": 213.9, "depth_of_the_Hf_under_the_highest_atom_Å": 2.47, "bonds_to_the_rest_Å": {"Hf–O": [2.01, 2.02, 2.12, 2.15, 2.27], "Hf–Cl": [2.62]}, "bonds_within_the_group_Å": {"Hf–Cl": [2.54]}, "in_the_way": "Going straight, a kicked Hf would pass 2.22 Å from Cl 108. They're 2.61 Å apart at rest, and their covalent radii sum to 2.77. That atom is carried off too.", "Bader_charges_e": {"the_kicked_Hf": 2.58, "the_whole_group": 1.92, "mean_of_the_atoms_that_hold_it": {"Cl": -0.65, "O": -1.31}}, "the_slab's_gap_on_these_k_points_eV": 4.09}, "frozen_removal_energy": {"about": "The energy to take the kicked atoms far away with every atom frozen, theirs and the slab's, as single points on the r²SCAN structure. The slab and the free atoms are each neutral, and each the lowest that a few starting spins led to. The other methods start from r²SCAN's electronic states, and only rVV10 has long-range dispersion. Nothing relaxes, so it's more than a desorption energy.", "eV": {"r²SCAN": 20.17, "r²SCAN+rVV10": 20.68, "PBEsol": 19.98, "RPBE": 17.46, "HSE06": 20.07}, "the_methods": "agree that it costs energy", "spread_eV": 3.22, "spread_%_of_r²SCAN's": 15.9, "moments_in_r²SCAN_μB": {"free HfCl": 1, "the slab that is left": 3.0}}, "trials_in_r²SCAN": [{"kick_eV": 16.21, "outcome": "HfCl₃(OH) leaves", "after_fs": 444, "steps_calculated": 420, "highest_rise_of_the_group's_centre_Å": 5.34, "binding_that_remains_eV": 0.15, "spare_eV": 0.27, "drift_of_the_total_energy_%_of_the_kick": 8.8}, {"kick_eV": 17.11, "outcome": "the Hf was still attached when the time ran out", "after_fs": 724, "steps_calculated": 701, "highest_rise_of_the_group's_centre_Å": 3.78, "drift_of_the_total_energy_%_of_the_kick": 13.6}, {"kick_eV": 18.05, "outcome": "the Hf turned back", "after_fs": 306, "steps_calculated": 234, "highest_rise_of_the_group's_centre_Å": 4.01, "drift_of_the_total_energy_%_of_the_kick": 4.2}, {"kick_eV": 19.04, "outcome": "HfCl₂(OH)₂ leaves", "after_fs": 555, "steps_calculated": 719, "highest_rise_of_the_group's_centre_Å": 5.87, "binding_that_remains_eV": 0.24, "spare_eV": 0.24, "drift_of_the_total_energy_%_of_the_kick": 11.8}, {"kick_eV": 22.4, "outcome": "HfCl₂O(OH) comes clear, but would fall back", "after_fs": 375, "steps_calculated": 311, "highest_rise_of_the_group's_centre_Å": 7.44, "binding_that_remains_eV": 2.35, "spare_eV": -0.25, "drift_of_the_total_energy_%_of_the_kick": 6.4}, {"kick_eV": 23.63, "outcome": "HfClO(OH) leaves", "after_fs": 353, "steps_calculated": 258, "highest_rise_of_the_group's_centre_Å": 8.11, "binding_that_remains_eV": -0.01, "spare_eV": 3.4, "drift_of_the_total_energy_%_of_the_kick": 4.4}, {"kick_eV": 24.03, "outcome": "HfClO(OH) leaves", "after_fs": 359, "steps_calculated": 261, "highest_rise_of_the_group's_centre_Å": 8.47, "kinetic_energy_along_the_normal_eV": 4.29, "binding_that_remains_eV": -0.04, "spare_eV": 3.97, "drift_of_the_total_energy_%_of_the_kick": 4.1}, {"kick_eV": 28.54, "outcome": "HfClO(OH) leaves", "after_fs": 207, "steps_calculated": 161, "highest_rise_of_the_group's_centre_Å": 6.56, "kinetic_energy_along_the_normal_eV": 8.25, "binding_that_remains_eV": 0.24, "spare_eV": 7.69, "drift_of_the_total_energy_%_of_the_kick": 2.4}], "the_slowest_flight_that_left": {"about": "In r²SCAN, after the kick of 16.21 eV. The rise, the kinetic energy and the pull are along the normal, for the centre of mass of the kicked atoms with any ligands that hung on them, less any that have broken away. Their moment is that within the PAW spheres, which hold only part of it.", "columns": ["fs", "rise_Å", "kinetic_energy_eV", "the_cell's_potential_energy_eV", "pull_back_eV_per_Å", "moment_μB"], "rows": [[14.8, 0.55, 14.44, 1.57, 5.22, 0.0], [28.3, 1.02, 11.9, 3.27, 5.34, 0.0], [44.8, 1.53, 9.36, 4.31, 4.78, 0.0], [62.8, 2.02, 6.96, 6.3, 5.06, 0.0], [85.3, 2.52, 4.43, 8.37, 5.3, 0.0], [115.3, 3.01, 1.73, 9.92, 4.34, 0.0], [171.11, 3.5, 0.47, 9.74, 0.2, 0.0], [249.28, 4.0, 0.42, 9.91, -1.02, 0.0], [317.32, 4.5, 0.67, 10.69, -0.15, 0.0], [374.39, 5.0, 0.73, 11.17, 1.4, 0.0]], "hardest_pull_eV_per_Å": 6.0, "at_a_rise_of_Å": 2.74, "as_HfCl₃(OH)_comes_clear": {"angle_from_the_normal_deg": 45, "kinetic_energy_of_its_sideways_motion_eV": 0.63, "kinetic_energy_of_its_rotation_and_vibration_eV": 1.95, "kinetic_energy_of_the_slab_eV": 3.69, "largest_move_of_an_atom_of_the_slab_Å": 1.67}}, "tests_of_the_method": {"The frozen removal energy in r²SCAN on a shifted 2×2 mesh": {"eV": 20.18, "difference_eV": 0.0, "difference_%": 0.0}}, "structure": {"about": "In Å, with atoms counted from 0.", "cell": [[11.87, 0.0, 0.0], [-4.945, 11.033, 0.0], [0.0, 0.0, 24.4]], "symbols": ["O", "O", "O", "O", "O", "O", "O", "O", "O", "Hf", "Hf", "Hf", "O", "O", "O", "Hf", "Hf", "Hf", "Hf", "Hf", "Hf", "O", "O", "O", "Hf", "Hf", "Hf", "O", "O", "O", "O", "O", "O", "O", "O", "O", "O", "O", "O", "Hf", "O", "Hf", "Hf", "O", "Hf", "O", "O", "Hf", "O", "O", "O", "Hf", "O", "Hf", "Hf", "O", "Hf", "O", "O", "O", "O", "O", "O", "Hf", "Cl", "O", "O", "O", "Hf", "O", "Hf", "Hf", "O", "Hf", "O", "O", "O", "O", "O", "Hf", "O", "Hf", "O", "O", "O", "O", "H", "Cl", "H", "Cl", "H", "O", "Hf", "O", "Hf", "Hf", "O", "O", "Hf", "Cl", "Cl", "H", "O", "O", "O", "Hf", "O", "O", "Cl", "O", "O", "H", "H", "Hf", "H", "O", "Hf", "O", "Hf", "O", "O", "Cl", "Cl", "H", "Cl", "H"], "positions": [[-3.286, 10.529, 2.0], [2.319, 6.852, 2.0], [7.924, 3.174, 2.0], [4.985, 4.093, 2.448], [10.59, 0.416, 2.448], [-0.62, 7.771, 2.448], [4.385, 0.5, 2.553], [5.045, 7.855, 2.553], [-1.22, 4.177, 2.553], [-1.768, 9.662, 2.904], [3.837, 5.984, 2.904], [9.442, 2.306, 2.904], [2.559, 4.306, 2.949], [8.164, 0.628, 2.949], [-3.046, 7.983, 2.949], [3.79, 2.556, 3.16], [4.451, 9.911, 3.16], [-1.815, 6.234, 3.16], [0.645, 3.773, 3.445], [6.25, 0.095, 3.445], [6.91, 7.45, 3.445], [1.771, 1.988, 3.136], [2.431, 9.343, 3.136], [8.036, 5.665, 3.136], [0.579, 0.316, 3.425], [1.239, 7.671, 3.425], [6.844, 3.994, 3.425], [5.826, 2.098, 3.943], [6.486, 9.454, 3.943], [0.221, 5.776, 3.943], [0.09, 9.564, 4.154], [5.695, 5.886, 4.154], [-0.571, 2.208, 4.154], [-2.697, 10.416, 4.492], [2.908, 6.738, 4.492], [8.513, 3.06, 4.492], [3.724, 2.887, 5.12], [1.018, 3.836, 5.495], [0.234, 0.289, 5.718], [5.486, 2.022, 6.029], [4.229, 0.418, 6.212], [0.378, 9.61, 6.287], [-2.67, 10.868, 6.452], [-1.553, 9.054, 6.539], [2.78, 3.778, 6.724], [1.624, 5.575, 7.242], [0.454, 10.021, 8.355], [1.926, 5.647, 9.415], [9.341, -0.794, 5.119], [6.64, 0.153, 5.497], [5.844, -3.4, 5.739], [11.096, -1.644, 6.035], [9.83, -3.264, 6.241], [5.981, 5.938, 6.294], [2.937, 7.151, 6.466], [4.049, 5.34, 6.537], [8.402, 0.098, 6.731], [7.417, -1.873, 7.031], [7.213, 1.913, 7.244], [10.123, -0.765, 7.583], [5.997, 6.318, 8.365], [3.245, 7.136, 8.629], [11.281, -2.266, 9.655], [4.988, 7.285, 9.914], [4.181, 7.289, 12.331], [14.938, -4.469, 5.118], [12.238, -3.516, 5.506], [11.435, -7.084, 5.736], [16.68, -5.315, 6.052], [15.423, -6.937, 6.256], [11.57, 2.266, 6.28], [8.524, 3.48, 6.468], [9.641, 1.679, 6.533], [14.015, -3.566, 6.733], [12.993, -5.552, 7.028], [12.863, -1.718, 7.226], [15.706, -4.43, 7.592], [11.586, 2.645, 8.384], [13.585, -3.654, 8.791], [12.671, -5.665, 9.1], [11.39, -7.248, 9.404], [15.678, -4.062, 9.668], [16.855, -5.946, 9.654], [9.608, 1.592, 10.199], [14.451, -5.649, 10.019], [6.754, -5.238, 11.551], [7.469, -4.737, 12.038], [11.864, -4.814, 11.288], [5.864, -4.933, 11.9], [16.001, -4.041, 12.131], [-3.767, 2.592, 12.036], [8.075, 0.053, 8.823], [7.089, -2.025, 9.096], [5.821, -3.566, 9.387], [7.518, 1.948, 9.411], [10.119, -0.497, 9.622], [8.873, -2.016, 10.023], [8.809, 3.468, 8.648], [10.534, 3.646, 9.926], [9.72, 3.636, 12.329], [10.424, -0.39, 12.146], [-2.139, 1.449, 11.168], [1.75, 1.844, 7.031], [-2.337, 10.996, 8.615], [2.48, 3.691, 8.852], [1.393, 1.704, 9.1], [0.228, 0.117, 9.411], [3.166, 1.642, 10.314], [0.618, 2.591, 11.306], [4.028, 5.258, 10.191], [1.227, -1.643, 11.513], [2.01, -1.317, 12.028], [0.389, -1.31, 11.922], [13.218, -1.696, 9.373], [4.134, 5.141, 11.164], [4.473, 2.862, 7.596], [4.525, 3.196, 9.593], [5.578, 1.397, 9.657], [-0.649, 10.784, 9.921], [-1.606, 8.966, 9.928], [-4.484, 2.083, 11.555], [4.723, 3.286, 12.18], [-1.344, 10.873, 12.4], [3.122, 1.686, 11.295], [1.36, 9.889, 11.272], [-5.361, 2.356, 11.93]], "held_atoms": [0, 1, 2, 3, 4, 5, 6, 7, 8, 9, 10, 11, 12, 13, 14, 15, 16, 17, 18, 19, 20, 21, 22, 23, 24, 25, 26, 27, 28, 29, 30, 31, 32, 33, 34, 35], "kicked_atoms": [98, 99], "direction_of_the_kick": [0, 0, 1], "moves_of_over_0.2_Å_by_the_end_of_the_trial_at_16.21_eV": {"Hf 47": [-0.19, -0.07, -0.09], "O 60": [-0.08, -0.2, -0.09], "O 62": [-0.01, -0.14, -0.16], "Cl 64": [-0.47, -0.33, -0.25], "O 77": [-0.11, -0.36, -0.12], "O 78": [-0.03, -0.1, -0.18], "Hf 81": [-0.18, -0.27, -0.19], "O 83": [-1.71, 6.54, 5.23], "O 84": [-0.2, 0.04, 0.16], "O 85": [-0.27, -1.08, -0.04], "H 86": [-0.4, -1.52, 0.24], "H 88": [-0.31, -1.56, -0.16], "Cl 89": [0.1, -0.06, 1.78], "H 90": [0.83, -0.84, -0.22], "O 91": [0.12, 0.14, 0.1], "Hf 92": [0.02, -0.17, 0.13], "O 93": [0.0, -0.02, 0.24], "Hf 94": [-0.22, 0.11, -0.09], "Hf 95": [0.02, -0.2, -0.14], "O 97": [-0.27, -0.07, -0.15], "Hf 98": [-1.14, 3.22, 5.39], "Cl 99": [0.39, 3.68, 5.09], "Cl 100": [-0.21, 1.48, -0.73], "H 101": [-2.51, 7.34, 4.11], "O 104": [-0.22, -0.04, -0.07], "Hf 105": [-0.16, -0.02, -0.13], "O 107": [-0.46, 0.4, 0.17], "Cl 108": [-2.85, 1.95, 3.33], "O 110": [-0.08, -0.26, -0.11], "H 111": [0.03, -0.62, -0.21], "H 112": [0.32, -1.46, -0.32], "H 114": [-0.19, -0.01, -0.14], "O 120": [0.48, 0.13, -0.09], "Cl 122": [-0.29, -0.13, -0.12], "H 123": [-0.27, -0.06, 0.07], "Cl 124": [-0.12, -0.15, 0.07], "H 125": [0.72, 0.36, 0.04]}}, "run_times": ["r²SCAN relaxation in VASP (126 atoms): 678 s on 32 vCPUs (Intel Xeon).", "single point in VASP (r²SCAN), 10 runs (119 to 126 atoms): 144 to 1,527 s each on 32 vCPUs (AMD EPYC, Intel Xeon).", "single points of a free atom or molecule in VASP, in several spin states (r²SCAN), 7 runs (2 to 7 atoms): 111 to 403 s each on 16 vCPUs (AMD EPYC, Intel Xeon).", "a leg of a r²SCAN trajectory in VASP, 45 runs (126 atoms): 304 to 5,838 s each on 32 vCPUs (AMD EPYC, Intel Xeon).", "single points in VASP (r²SCAN, r²SCAN+rVV10, PBEsol, RPBE), 2 runs (124 to 126 atoms): 237 to 1,537 s each on 32 vCPUs (AMD EPYC, Intel Xeon).", "single points of a free atom or molecule in VASP, in several spin states (r²SCAN, r²SCAN+rVV10, PBEsol, RPBE) (2 atoms): 199 s on 16 vCPUs (AMD EPYC).", "r²SCAN single point in VASP, with Bader's charges by critic2 (126 atoms): 151 s on 32 vCPUs (AMD EPYC).", "single points in VASP (r²SCAN, HSE06), 2 runs (124 to 126 atoms): 1,594 to 3,300 s each on 32 vCPUs (AMD EPYC).", "single points of a free atom or molecule in VASP, in several spin states (r²SCAN, HSE06) (2 atoms): 240 s on 16 vCPUs (AMD EPYC)."]}